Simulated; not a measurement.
{"formula": "Ni2VSn", "space_group": "I4/mmm", "property": "relaxed structure and ground state", "method": {"name": "r²SCAN+D3", "program": "dft", "in_general": "The crystal is relaxed with density functional theory in a plane-wave PAW code, using r²SCAN+D3, with spin. That is r²SCAN, a meta-GGA functional, with the D3(BJ) correction for dispersion forces. DFT starts from a learned potential's guess (PET-MAD or PET-OMat) where that lies near the starting structure, and from the starting structure too where the guess goes far. A few collinear magnetic orders are tried wherever a moment survives, and the relaxation keeps the starting symmetry unless such an order lowers it. All this is at 0 K, for perfectly ordered crystals, without zero-point energy, spin–orbit coupling or a Hubbard U. D3 adds an attraction between pairs of atoms, whose strength goes by their elements and their numbers of neighbours. It is used with Becke–Johnson damping and without its three-body term. D4 has one, but its pair terms differ too, since they depend on charges and have other fitted numbers. In the binding between layers, chains or molecules, that difference outweighed the triples in about half of 38 crystals that we compared. For some elements the pairs' strength can change abruptly with the number of neighbours, which put steps of up to 75 meV per atom in the energies of their measured crystals as we scaled the cells. Such steps turned up with Cr, Mn, Fe, Co, Ni, Ge, Mo, Tc, Ru, Pd, In, Sn, W, Re, Tl and Pb, though seldom with some of them.", "caveats": ["Grey tin, the reference for Sn, really lies about 0.02 eV per atom below white tin, the metal (Mehl et al., arXiv:2010.07168), and r²SCAN makes that 0.13. So a metal's formation energy can be about 0.1 eV too high for each Sn atom, as our fit to measured intermetallics also finds, with a wide scatter. That changes its energy above competing phases only as far as elemental Sn is one of those competing phases.", "In our tests, without D3, r²SCAN made most magnetic metals' net moments too large, a few by over half. A weak moment can be several times too large, and even a large one may not be real."]}, "notes": ["Grey tin, the reference for Sn, really lies about 0.02 eV per atom below white tin, the metal (Mehl et al., arXiv:2010.07168), and r²SCAN makes that 0.13. So a metal's formation energy can be about 0.1 eV too high for each Sn atom, as our fit to measured intermetallics also finds, with a wide scatter. That changes its energy above competing phases only as far as elemental Sn is one of those competing phases.", "In our tests, without D3, r²SCAN made most magnetic metals' net moments too large, a few by over half. A weak moment can be several times too large, and even a large one may not be real.", "The dispersion term of r²SCAN+D3 can change abruptly with an atom's number of neighbours. As we scaled measured crystals' cells, this put steps of up to 15 meV per atom in the energies of some with Ni, and of up to 6 meV per atom in the energies of some with Sn. We didn't check this crystal or its elements' references for such a step. One could make its cell and energy wrong."], "caution": "Some of these results are doubtful; see the notes after them.", "structure": {"cell": {"a": 4.135, "c": 6.263}, "sites": [["Ni", "4d", 0, 0.5, 0.25], ["V", "2a", 0, 0, 0], ["Sn", "2b", 0, 0, 0.5]], "relaxed_in": "r²SCAN+D3", "starting_structure": "a measured one from the Crystallography Open Database", "before_relaxation": {"space_group": "Fm-3m", "cell": {"a": 6.035}, "sites": [["Ni", "8c", 0.25, 0.25, 0.25], ["V", "4a", 0, 0, 0], ["Sn", "4b", 0.5, 0.5, 0.5]]}}, "values": {"volume_Å3_per_atom": 13.39, "density_g_per_cm3": 8.9, "formation_energy_eV_per_atom": -0.154, "band_gap_eV": 0.0, "magnetic_order": "antiferromagnetic", "net_spin_moment_μB_per_formula_unit": 0.0, "largest_atomic_spin_moment_μB": 1.52}, "measured": ["Measured at an unlisted temperature, in space group Fm-3m: a = 6.035 Å (Dopovidi Akademii Nauk Ukrains'koi RSR, page 1606, 1963; COD 1522212). The relaxed volume is 2.6% smaller. The relaxed crystal is less symmetric than the measured one: its cell's shape differs by strains of up to 4.6%."], "notes_on_the_results": {"notes": ["Relaxed Ni₂VSn: space group I4/mmm, 4 atoms in the primitive cell, 13.39 Å³ per atom, 8.90 g/cm³", "The crystal began in space group Fm-3m with 4 atoms in the primitive cell, and lost some of that symmetry.", "Neighbours: Ni has 4 V at 2.59 Å, 4 Sn at 2.59 Å and 4 Ni at 2.92 Å. V has 8 Ni at 2.59 Å and 6 Sn (4 at 2.92 and 2 at 3.13 Å). Sn has 8 Ni at 2.59 Å and 6 V (4 at 2.92 and 2 at 3.13 Å).", "Formation energy: −0.154 eV per atom, from ferromagnetic fcc Ni (space group Fm-3m), bcc V (space group Im-3m) and grey Sn (space group Fd-3m).", "Magnetism: antiferromagnetic, with no net moment. Spins are parallel out to 4.14 Å, and opposed in all of the V–V pairs at 4.28 Å and in none at 5.85 Å. The spins form alternating (001) layers, 3.1 Å apart. In the usual cubic axes of the undistorted crystal, they are (100) layers. The moments within atomic spheres, whose radii are about 0.4 of each atom's shortest bond and so grow with it, are V ±1.52 μB.", "This is the lowest state found from seven collinear starts. On the structure relaxed from parallel spins, rougher runs with fewer k-points give the states these energies in meV per V, by the share of V–V pairs that are opposed: half at 4.23 Å and 2/3 at 5.98 Å, −37; 7/12 at 4.23 Å and half at 5.98 Å, −30; half at 4.23 Å and all at 5.98 Å, −30; this order (2/3 at 4.23 Å and none at 5.98 Å), −28; parallel, 0. With each relaxed and with the full k-points, this state lies 52 meV per V below parallel spins. The order that is lowest in the list was relaxed too, and ended clearly higher. The list leaves out further states, from −16.2 up.", "By our own fit to the orders' energies, the couplings compete. So a non-collinear order, which this search leaves out, is likely to be lower.", "Band gap (r²SCAN+D3): none, so it is a metal. The density of states at the Fermi level, averaged over about 0.1 eV, is 0.69 per eV per atom."]}, "run_times": {"this_calculation": ["r²SCAN+D3 single point, 10 runs: from 4 s (4 atoms, 9×9×9 k-mesh, light settings) to 24 s (16 atoms, 216 k-points, spin-polarised, light settings) on 4 vCPUs (AMD EPYC), summing to 97 s.", "r²SCAN+D3 single point, 2 runs (16 atoms, spin-polarised, light settings): 11 s (216 k-points) and 32 s (256 k-points) on 16 vCPUs.", "r²SCAN+D3 relaxation (4 atoms, 9×9×9 k-mesh, spin-polarised, 5 steps): 9 s on 4 vCPUs (AMD EPYC).", "r²SCAN+D3 relaxation, 3 runs (spin-polarised): from 12 s (4 atoms, 16×16×16 k-mesh, 4 steps) to 47 s (16 atoms, 200 k-points, 10 steps) on 16 vCPUs, summing to 71 s.", "r²SCAN+D3 single point with band energies (8 atoms, 810 k-points, bands at 193 k-points, spin-polarised): 15 s on 16 vCPUs (AMD EPYC).", "s-dftd3, D3 dispersion energies at several volumes (8 atoms): 1 s on 4 vCPUs (AMD EPYC).", "Together these used 42 vCPU-minutes."]}}